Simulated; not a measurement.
{"formula": "CaNiVO(PO4)2", "space_group": "Pnma", "property": "band gap and magnetic moments under pressure", "method": {"name": "r²SCAN+U (U = 2.4 eV on Ni and 1 eV on V), from cells of slightly less and more volume with the shape and atoms relaxed, at 0 K", "program": "dft", "known_error": "In our tests of r²SCAN on nine mostly stiff crystals without moments, the gap's dE/d ln V was on average 1.0 eV from the measured one and its dE/dP 7 meV per GPa, though a soft crystal's error per GPa can be many times that, and those tests say nothing of a magnet's slopes."}, "notes": ["The remaining notes are on the crystal's structure and ground state.", "In our tests on oxides, the gap in r²SCAN with a U missed measured ones by 0.5 eV on average, and was about as often too wide as too narrow.", "r²SCAN+U can choose the wrong magnetic order, or give one to a crystal that really has none."], "caution": "Some of these results are doubtful; see the notes after them.", "structure": {"cell": {"a": 14.109, "b": 6.402, "c": 7.348}, "sites": [["Ca", "4c", 0.219, 0.25, 0.1212], ["Ni", "4a", 0, 0, 0], ["V", "4c", 0.1179, 0.25, 0.656], ["P", "4c", 0.3095, 0.25, 0.6173], ["P", "4c", 0.4366, 0.25, 0.1465], ["O", "4c", 0.0132, 0.25, 0.4969], ["O", "4c", 0.0631, 0.25, 0.8581], ["O", "4c", 0.2322, 0.25, 0.4655], ["O", "4c", 0.2461, 0.25, 0.7906], ["O", "4c", 0.4835, 0.25, 0.3342], ["O", "8d", 0.1302, 0.5519, 0.1115], ["O", "8d", 0.1308, 0.5608, 0.6299]], "relaxed_in": "r²SCAN+U (U = 2.4 eV on Ni and 1 eV on V)", "starting_structure": "a measured one from the Crystallography Open Database"}, "values": {"gap_slope_with_pressure_meV_per_GPa": 1.9, "gap_slope_with_log_volume_eV": -0.16, "least_direct_gap_slope_with_log_volume_eV": -0.27, "log_moment_slope_with_log_volume": 0.05, "hydrostatic_bulk_modulus_GPa": 85.9}, "ground_state": {"method": "r²SCAN+U", "program": "dft", "energy_above_hull_meV_per_atom": 0, "band_gap_eV": 1.85, "magnetic_order": "antiferromagnetic"}, "notes_on_the_results": {"notes": ["With 2% less and more volume (steps of 0.02 in ln V), and the shape and atoms relaxed, in the same magnetic order, the pressure changes by +1.74 and −1.69 GPa, which is a bulk modulus of 85.9 GPa. Each 1% of volume changes a by 0.14%, b by 0.22% and c by 0.64%.", "The r²SCAN+U gap changes by +3 meV when squeezed and by −3 meV when stretched, so dE/d ln V is −0.16 eV and dE/dP is 1.9 meV per GPa.", "The least direct gap changes by +5 meV when squeezed and by −5 meV when stretched, so its dE/d ln V is −0.27 eV and its dE/dP is 3.1 meV per GPa.", "The integral of the spin density's size, which is 0.23 μB per atom, changes by −0.09% when squeezed and by +0.10% when stretched, so d ln m/d ln V is 0.05.", "A slope of under 1 eV in the volume is within the method's error, so even its sign is unsure."]}, "run_times": {"this_property": ["r²SCAN+U relaxation in a fixed cell, 6 runs (112 atoms, 32 k-points, spin-polarised): from 4.9 min (4 steps) to 9.8 min (7 steps) on 16 vCPUs (AMD EPYC), summing to 46 min.", "r²SCAN+U single point with band energies, 3 runs (112 atoms, 32 k-points, bands at 19 k-points, spin-polarised): 4.3 to 6.0 min each on 16 vCPUs (AMD EPYC), summing to 16 min.", "Together these used 17 vCPU-hours."]}}